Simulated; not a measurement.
{"material": "amorphous Ta₀.₈Zn₀.₂O₂.₂ on GaN", "family": "amorphous insulators on GaN and silicon carbide", "design": {"channel": "GaN", "host": "Ta", "guest": "Zn", "share": 0.2, "nitrogen": 0}, "what": "one periodic stack of amorphous Ta₀.₈Zn₀.₂O₂.₂ and GaN(0001), with two interfaces", "formula": "Ga120Ta28Zn7H18N120O86", "method": "Quenched from the melt with the learned potential PET-MAD, and partly relaxed in r²SCAN with the channel's inner planes held. The barriers use this stack's line-up, HSE06 edges for the channel, and dielectric-dependent PBE0 edges for the vibrating glass. The channel is two mirrored halves, whose backs are capped with hydrogen and face each other across a gap.", "check_against_measurements": {"summary": "Barriers for holes were compared with 18 photoemission values from three groups, mostly of simple oxides on GaN. A change of insulator within one group's values was 0.63 eV off, against 1.03 eV for predicting no change, but among the metal oxides alone it was hardly better than predicting no change. Barriers for electrons failed the same check (1.6 eV off, no better than no change), and oxynitrides, the interface's own dipole and the other properties are unchecked.", "properties": {"barrier for holes": {"bar": "missed, with an error in a change of 0.63 eV, where 0.5 was allowed and predicting no change gives 1.03", "least_change_taken_as_resolved": "0.65 eV"}}, "failed": {"barrier for electrons": "an error in a change of 1.63 eV, against a bar of 0.50 and 1.60 for predicting no change"}}, "known_limit": "Against 12 measured cases on GaN and SiC, ten of this method's conduction edges were within about 0.8 eV, as often high as low. MgO's was about 3 eV too low, and that of an oxide of Al and Ti 1.5 eV too high. So a change in the barrier for electrons between insulators was no better than predicting none.", "caveats": ["By our own rule, a cell is partly crystallised if its cations' strongest Bragg peak is over half a perfect crystal's. Glassy ones have 0.15 to 0.4 of it, and some lie between.", "The hybrid's gaps of these glasses can miss those of real films by about 2 eV either way. Silica's is 9.9 eV against a measured 8.9 (Afanas'ev and Stesmans, 2000), and MgO's barriers on GaN are 2.3 eV for holes and 0.1 for electrons, against a measured 1.2 and 2.8 (Supardan and colleagues, 2019)."], "against_photoemission": "This very pair wasn't compared. In the check's Ta₂O₅ on GaN, the insulator's conduction edge over the channel's valence edge is 0.78 eV above one group's measured value, and the barrier for holes is 0.44 eV above one group's measured value. This design may miss by another amount.", "quench_ps": 14.1, "partly_crystallised": false, "strongest_bragg_peak_of_the_cations": 0.238, "barriers_ev": {"electrons": 1.301, "holes": 1.201}, "r2scan_gap_at_one_k_point_ev": 2.389, "largest_force_left_ev_angstrom": 0.122, "structure_from_learned_potential": {"lattice_angstrom": [[9.567, 5.524, 0.0], [-9.567, 5.524, 0.0], [0.0, 0.0, 46.477]], "sites_fractional": [["Ga", 0.0024, 0.4997, 0.6052], ["Ga", 0.166, 0.8345, 0.6053], ["Ga", 0.0009, 0.0011, 0.6037], ["Ga", 0.1724, 0.3313, 0.6035], ["Ga", 0.3349, 0.6678, 0.6028], ["Ga", 0.3333, 0.1612, 0.6017], ["Ga", 0.5016, 0.5023, 0.6019], ["Ga", 0.6656, 0.8297, 0.6049], ["Ga", 0.5062, 0.9992, 0.6008], ["Ga", 0.665, 0.329, 0.6033], ["Ga", 0.829, 0.6655, 0.6061], ["Ga", 0.8368, 0.1657, 0.6024], ["N", 0.1656, 0.6675, 0.591], ["N", 0.335, 0.9945, 0.5895], ["N", 0.1682, 0.1638, 0.5887], ["N", 0.3336, 0.5009, 0.5895], ["N", 0.5024, 0.8305, 0.5886], ["N", 0.5, 0.3324, 0.5898], ["N", 0.669, 0.6672, 0.5894], ["N", 0.8313, 0.9965, 0.5902], ["N", 0.6714, 0.1676, 0.5883], ["N", 0.8343, 0.5002, 0.592], ["N", 0.9973, 0.8307, 0.5912], ["N", 0.0048, 0.3348, 0.5907], ["Ga", 0.1664, 0.6671, 0.5484], ["Ga", 0.333, 0.9985, 0.5476], ["Ga", 0.1665, 0.1662, 0.5474], ["Ga", 0.3332, 0.5001, 0.5476], ["Ga", 0.5009, 0.8326, 0.5473], ["Ga", 0.5002, 0.3332, 0.5477], ["Ga", 0.6678, 0.6675, 0.5478], ["Ga", 0.8326, 0.9989, 0.5481], ["Ga", 0.6676, 0.1671, 0.5471], ["Ga", 0.8337, 0.5006, 0.5488], ["Ga", 0.9993, 0.8327, 0.5487], ["Ga", 0.0009, 0.334, 0.5482], ["N", 0.0, 0.5, 0.534], ["N", 0.1667, 0.8333, 0.534], ["N", 0.0, 0.0, 0.534], ["N", 0.1667, 0.3333, 0.534], ["N", 0.3333, 0.6667, 0.534], ["N", 0.3333, 0.1667, 0.534], ["N", 0.5, 0.5, 0.534], ["N", 0.6667, 0.8333, 0.534], ["N", 0.5, 0.0, 0.534], ["N", 0.6667, 0.3333, 0.534], ["N", 0.8333, 0.6667, 0.534], ["N", 0.8333, 0.1667, 0.534], ["Ga", 0.0, 0.5, 0.4919], ["Ga", 0.1667, 0.8333, 0.4919], ["Ga", 0.0, 0.0, 0.4919], ["Ga", 0.1667, 0.3333, 0.4919], ["Ga", 0.3333, 0.6667, 0.4919], ["Ga", 0.3333, 0.1667, 0.4919], ["Ga", 0.5, 0.5, 0.4919], ["Ga", 0.6667, 0.8333, 0.4919], ["Ga", 0.5, 0.0, 0.4919], ["Ga", 0.6667, 0.3333, 0.4919], ["Ga", 0.8333, 0.6667, 0.4919], ["Ga", 0.8333, 0.1667, 0.4919], ["N", 0.1667, 0.6667, 0.4782], ["N", 0.3333, 1.0, 0.4782], ["N", 0.1667, 0.1667, 0.4782], ["N", 0.3333, 0.5, 0.4782], ["N", 0.5, 0.8333, 0.4782], ["N", 0.5, 0.3333, 0.4782], ["N", 0.6667, 0.6667, 0.4782], ["N", 0.8333, 1.0, 0.4782], ["N", 0.6667, 0.1667, 0.4782], ["N", 0.8333, 0.5, 0.4782], ["N", 0.0, 0.8333, 0.4782], ["N", 1.0, 0.3333, 0.4782], ["Ga", 0.1667, 0.6667, 0.436], ["Ga", 0.3333, 1.0, 0.436], ["Ga", 0.1667, 0.1667, 0.436], ["Ga", 0.3333, 0.5, 0.436], ["Ga", 0.5, 0.8333, 0.436], ["Ga", 0.5, 0.3333, 0.436], ["Ga", 0.6667, 0.6667, 0.436], ["Ga", 0.8333, 1.0, 0.436], ["Ga", 0.6667, 0.1667, 0.436], ["Ga", 0.8333, 0.5, 0.436], ["Ga", 0.0, 0.8333, 0.436], ["Ga", 1.0, 0.3333, 0.436], ["N", 0.0, 0.5, 0.4223], ["N", 0.1667, 0.8333, 0.4223], ["N", 0.0, 0.0, 0.4223], ["N", 0.1667, 0.3333, 0.4223], ["N", 0.3333, 0.6667, 0.4223], ["N", 0.3333, 0.1667, 0.4223], ["N", 0.5, 0.5, 0.4223], ["N", 0.6667, 0.8333, 0.4223], ["N", 0.5, 0.0, 0.4223], ["N", 0.6667, 0.3333, 0.4223], ["N", 0.8333, 0.6667, 0.4223], ["N", 0.8333, 0.1667, 0.4223], ["Ga", 0.0, 0.5, 0.3802], ["Ga", 0.1667, 0.8333, 0.3802], ["Ga", 0.0, 0.0, 0.3802], ["Ga", 0.1667, 0.3333, 0.3802], ["Ga", 0.3333, 0.6667, 0.3802], ["Ga", 0.3333, 0.1667, 0.3802], ["Ga", 0.5, 0.5, 0.3802], ["Ga", 0.6667, 0.8333, 0.3802], ["Ga", 0.5, 0.0, 0.3802], ["Ga", 0.6667, 0.3333, 0.3802], ["Ga", 0.8333, 0.6667, 0.3802], ["Ga", 0.8333, 0.1667, 0.3802], ["N", 0.1667, 0.6667, 0.3664], ["N", 0.3333, 1.0, 0.3664], ["N", 0.1667, 0.1667, 0.3664], ["N", 0.3333, 0.5, 0.3664], ["N", 0.5, 0.8333, 0.3664], ["N", 0.5, 0.3333, 0.3664], ["N", 0.6667, 0.6667, 0.3664], ["N", 0.8333, 1.0, 0.3664], ["N", 0.6667, 0.1667, 0.3664], ["N", 0.8333, 0.5, 0.3664], ["N", 0.0, 0.8333, 0.3664], ["N", 1.0, 0.3333, 0.3664], ["H", 0.3333, 1.0, 0.3444], ["H", 0.1667, 0.1667, 0.3444], ["H", 0.3333, 0.5, 0.3444], ["H", 0.5, 0.8333, 0.3444], ["H", 0.6667, 0.6667, 0.3444], ["H", 0.6667, 0.1667, 0.3444], ["H", 0.8333, 0.5, 0.3444], ["H", 0.0, 0.8333, 0.3444], ["H", 1.0, 0.3333, 0.3444], ["Ga", 0.0023, 0.5098, 0.0006], ["Ga", 0.1691, 0.8406, 0.9997], ["Ga", 0.0022, 0.0059, 0.9991], ["Ga", 0.1708, 0.3453, 0.0005], ["Ga", 0.3356, 0.6744, 0.0033], ["Ga", 0.3338, 0.1715, 0.9997], ["Ga", 0.5005, 0.5069, 0.9986], ["Ga", 0.6719, 0.8412, 0.9997], ["Ga", 0.5053, 0.0089, 0.0011], ["Ga", 0.672, 0.3428, 0.9988], ["Ga", 0.8379, 0.6748, 0.9981], ["Ga", 0.8371, 0.1755, 0.0015], ["N", 0.1675, 0.6746, 0.0143], ["N", 0.3364, 0.0061, 0.014], ["N", 0.167, 0.1745, 0.0131], ["N", 0.3375, 0.5069, 0.015], ["N", 0.5066, 0.8414, 0.0143], ["N", 0.5022, 0.3398, 0.0121], ["N", 0.6698, 0.6721, 0.0124], ["N", 0.837, 0.0076, 0.0136], ["N", 0.6716, 0.1776, 0.0143], ["N", 0.8352, 0.5089, 0.0135], ["N", 0.0009, 0.8389, 0.0136], ["N", 0.0035, 0.3432, 0.0146], ["Ga", 0.1661, 0.6677, 0.0561], ["Ga", 0.3335, 0.0005, 0.0557], ["Ga", 0.1664, 0.1675, 0.0554], ["Ga", 0.3341, 0.5002, 0.0563], ["Ga", 0.5018, 0.8349, 0.0561], ["Ga", 0.5005, 0.3343, 0.055], ["Ga", 0.6673, 0.6671, 0.055], ["Ga", 0.8342, 0.0009, 0.0557], ["Ga", 0.6675, 0.1686, 0.0559], ["Ga", 0.8333, 0.5012, 0.0555], ["Ga", 0.9997, 0.8336, 0.0554], ["Ga", 0.0008, 0.3349, 0.0561], ["N", 0.0, 0.5, 0.0697], ["N", 0.1667, 0.8333, 0.0697], ["N", 0.0, 0.0, 0.0697], ["N", 0.1667, 0.3333, 0.0697], ["N", 0.3333, 0.6667, 0.0697], ["N", 0.3333, 0.1667, 0.0697], ["N", 0.5, 0.5, 0.0697], ["N", 0.6667, 0.8333, 0.0697], ["N", 0.5, 0.0, 0.0697], ["N", 0.6667, 0.3333, 0.0697], ["N", 0.8333, 0.6667, 0.0697], ["N", 0.8333, 0.1667, 0.0697], ["Ga", 0.0, 0.5, 0.1118], ["Ga", 0.1667, 0.8333, 0.1118], ["Ga", 0.0, 0.0, 0.1118], ["Ga", 0.1667, 0.3333, 0.1118], ["Ga", 0.3333, 0.6667, 0.1118], ["Ga", 0.3333, 0.1667, 0.1118], ["Ga", 0.5, 0.5, 0.1118], ["Ga", 0.6667, 0.8333, 0.1118], ["Ga", 0.5, 0.0, 0.1118], ["Ga", 0.6667, 0.3333, 0.1118], ["Ga", 0.8333, 0.6667, 0.1118], ["Ga", 0.8333, 0.1667, 0.1118], ["N", 0.1667, 0.6667, 0.1255], ["N", 0.3333, 1.0, 0.1255], ["N", 0.1667, 0.1667, 0.1255], ["N", 0.3333, 0.5, 0.1255], ["N", 0.5, 0.8333, 0.1255], ["N", 0.5, 0.3333, 0.1255], ["N", 0.6667, 0.6667, 0.1255], ["N", 0.8333, 1.0, 0.1255], ["N", 0.6667, 0.1667, 0.1255], ["N", 0.8333, 0.5, 0.1255], ["N", 0.0, 0.8333, 0.1255], ["N", 1.0, 0.3333, 0.1255], ["Ga", 0.1667, 0.6667, 0.1676], ["Ga", 0.3333, 1.0, 0.1676], ["Ga", 0.1667, 0.1667, 0.1676], ["Ga", 0.3333, 0.5, 0.1676], ["Ga", 0.5, 0.8333, 0.1676], ["Ga", 0.5, 0.3333, 0.1676], ["Ga", 0.6667, 0.6667, 0.1676], ["Ga", 0.8333, 1.0, 0.1676], ["Ga", 0.6667, 0.1667, 0.1676], ["Ga", 0.8333, 0.5, 0.1676], ["Ga", 0.0, 0.8333, 0.1676], ["Ga", 1.0, 0.3333, 0.1676], ["N", 0.0, 0.5, 0.1814], ["N", 0.1667, 0.8333, 0.1814], ["N", 0.0, 0.0, 0.1814], ["N", 0.1667, 0.3333, 0.1814], ["N", 0.3333, 0.6667, 0.1814], ["N", 0.3333, 0.1667, 0.1814], ["N", 0.5, 0.5, 0.1814], ["N", 0.6667, 0.8333, 0.1814], ["N", 0.5, 0.0, 0.1814], ["N", 0.6667, 0.3333, 0.1814], ["N", 0.8333, 0.6667, 0.1814], ["N", 0.8333, 0.1667, 0.1814], ["Ga", 0.0, 0.5, 0.2235], ["Ga", 0.1667, 0.8333, 0.2235], ["Ga", 0.0, 0.0, 0.2235], ["Ga", 0.1667, 0.3333, 0.2235], ["Ga", 0.3333, 0.6667, 0.2235], ["Ga", 0.3333, 0.1667, 0.2235], ["Ga", 0.5, 0.5, 0.2235], ["Ga", 0.6667, 0.8333, 0.2235], ["Ga", 0.5, 0.0, 0.2235], ["Ga", 0.6667, 0.3333, 0.2235], ["Ga", 0.8333, 0.6667, 0.2235], ["Ga", 0.8333, 0.1667, 0.2235], ["N", 0.1667, 0.6667, 0.2373], ["N", 0.3333, 1.0, 0.2373], ["N", 0.1667, 0.1667, 0.2373], ["N", 0.3333, 0.5, 0.2373], ["N", 0.5, 0.8333, 0.2373], ["N", 0.5, 0.3333, 0.2373], ["N", 0.6667, 0.6667, 0.2373], ["N", 0.8333, 1.0, 0.2373], ["N", 0.6667, 0.1667, 0.2373], ["N", 0.8333, 0.5, 0.2373], ["N", 0.0, 0.8333, 0.2373], ["N", 1.0, 0.3333, 0.2373], ["H", 0.3333, 1.0, 0.2592], ["H", 0.1667, 0.1667, 0.2592], ["H", 0.3333, 0.5, 0.2592], ["H", 0.5, 0.8333, 0.2592], ["H", 0.6667, 0.6667, 0.2592], ["H", 0.6667, 0.1667, 0.2592], ["H", 0.8333, 0.5, 0.2592], ["H", 0.0, 0.8333, 0.2592], ["H", 1.0, 0.3333, 0.2592], ["O", 0.8414, 0.6738, 0.9569], ["O", 0.3152, 0.9845, 0.9127], ["O", 0.7903, 0.7087, 0.7014], ["Zn", 0.7285, 0.9246, 0.7096], ["Ta", 0.8322, 0.8591, 0.9322], ["Zn", 0.7133, 0.0406, 0.8809], ["O", 0.423, 0.3429, 0.7452], ["O", 0.4582, 0.1627, 0.6894], ["Ta", 0.3047, 0.6573, 0.7362], ["O", 0.1535, 0.8617, 0.6447], ["O", 0.1611, 0.2918, 0.8637], ["O", 0.4155, 0.4955, 0.8963], ["Ta", 0.0075, 0.9543, 0.7277], ["Ta", 0.4105, 0.9722, 0.8799], ["O", 0.6805, 0.4661, 0.9076], ["O", 0.4196, 0.836, 0.8045], ["O", 0.5114, 0.5101, 0.6413], ["Ta", 0.7865, 0.9689, 0.7828], ["O", 0.4232, 0.8454, 0.7397], ["O", 0.5316, 0.6608, 0.7991], ["O", 0.0849, 0.5072, 0.8632], ["O", 0.1959, 0.5067, 0.9134], ["O", 0.5385, 0.389, 0.7989], ["O", 0.9015, 0.5566, 0.7674], ["Ta", 0.8414, 0.8466, 0.8392], ["O", 0.5437, 0.4573, 0.691], ["O", 0.9807, 0.6475, 0.9043], ["Ta", 0.1885, 0.0089, 0.9366], ["Ta", 0.0703, 0.1773, 0.6701], ["Ta", 0.8122, 0.5984, 0.7367], ["O", 0.6408, 0.8004, 0.6447], ["O", 0.8483, 0.1776, 0.6429], ["O", 0.0763, 0.704, 0.818], ["O", 0.6947, 0.3627, 0.9589], ["O", 0.1742, 0.3972, 0.9619], ["O", 0.0148, 0.2409, 0.9115], ["Ta", 0.4667, 0.4886, 0.7763], ["Ta", 0.2756, 0.0085, 0.6727], ["Ta", 0.0156, 0.4759, 0.6843], ["O", 0.3582, 0.8949, 0.6804], ["O", 0.2463, 0.8881, 0.7708], ["O", 0.0143, 0.929, 0.9094], ["Ta", 0.3675, 0.5778, 0.9382], ["O", 0.5521, 0.4045, 0.8559], ["Ta", 0.4877, 0.838, 0.666], ["O", 0.9386, 0.1346, 0.7863], ["O", 0.8657, 0.3729, 0.9166], ["O", 0.9346, 0.0318, 0.6979], ["O", 0.4786, 0.7377, 0.9168], ["O", 0.7073, 0.4033, 0.7267], ["O", 0.6441, 0.0125, 0.6891], ["O", 0.441, 0.1223, 0.8578], ["O", 0.7063, 0.9153, 0.8235], ["Zn", 0.39, 0.3298, 0.661], ["O", 0.1303, 0.0944, 0.7472], ["O", 0.5261, 0.8993, 0.8618], ["O", 0.5, 0.1331, 0.7453], ["Ta", 0.8398, 0.5238, 0.932], ["O", 0.4771, 0.5246, 0.9596], ["O", 0.8684, 0.2085, 0.9621], ["O", 0.6552, 0.2865, 0.6417], ["O", 0.3416, 0.1437, 0.6409], ["O", 0.5479, 0.7344, 0.6926], ["Zn", 0.1028, 0.3027, 0.7946], ["O", 0.057, 0.3265, 0.6887], ["Ta", 0.5971, 0.5456, 0.8835], ["O", 0.0057, 0.3853, 0.8106], ["Zn", 0.6376, 0.1927, 0.9381], ["Ta", 0.8973, 0.3598, 0.8417], ["O", 0.7006, 0.8583, 0.9595], ["O", 0.2139, 0.1625, 0.9064], ["O", 0.3613, 0.6046, 0.8477], ["O", 0.1644, 0.8635, 0.9608], ["O", 0.9644, 0.0244, 0.8534], ["O", 0.2387, 0.8075, 0.8683], ["Ta", 0.2341, 0.474, 0.8742], ["Zn", 0.5378, 0.8938, 0.94], ["O", 0.0194, 0.5128, 0.6456], ["O", 0.8242, 0.3191, 0.6894], ["O", 0.1977, 0.3178, 0.642], ["O", 0.9895, 0.5128, 0.9602], ["O", 0.1105, 0.9115, 0.6973], ["Ta", 0.0788, 0.7142, 0.7791], ["O", 0.8724, 0.8522, 0.8002], ["O", 0.7236, 0.7083, 0.9084], ["O", 0.2252, 0.1732, 0.6854], ["O", 0.3054, 0.1559, 0.9607], ["O", 0.0047, 0.0346, 0.6421], ["O", 0.9832, 0.7897, 0.7494], ["O", 0.5373, 0.0298, 0.9626], ["O", 0.5536, 0.9994, 0.6394], ["Ta", 0.5411, 0.2675, 0.8266], ["O", 0.9542, 0.5958, 0.7013], ["O", 0.2916, 0.3936, 0.792], ["O", 0.9508, 0.7798, 0.8559], ["O", 0.6668, 0.5949, 0.7556], ["O", 0.8528, 0.2011, 0.8619], ["Ta", 0.0442, 0.1143, 0.8904], ["O", 0.8141, 0.9123, 0.7451], ["Zn", 0.9713, 0.7415, 0.6726], ["Ta", 0.6389, 0.6368, 0.6719], ["Ta", 0.5029, 0.7693, 0.8281], ["O", 0.3998, 0.5678, 0.745], ["O", 0.2034, 0.5975, 0.7016], ["Ta", 0.5176, 0.2844, 0.7223], ["O", 0.8052, 0.6675, 0.6466], ["O", 0.4533, 0.1068, 0.802], ["O", 0.3424, 0.6915, 0.9642], ["O", 0.9982, 0.985, 0.9593], ["O", 0.8676, 0.5108, 0.8534], ["O", 0.6603, 0.6979, 0.8544], ["O", 0.3565, 0.7036, 0.6418], ["Ta", 0.0017, 0.3537, 0.94], ["Ta", 0.4488, 0.9858, 0.7724], ["O", 0.1706, 0.6164, 0.7649], ["Ta", 0.0381, 0.6737, 0.8646], ["Ta", 0.7062, 0.1785, 0.6643], ["O", 0.8269, 0.9887, 0.9058], ["O", 0.5814, 0.0608, 0.9058], ["O", 0.7133, 0.2854, 0.8237], ["O", 0.6414, 0.0049, 0.7736]]}, "structure_after_r2scan": {"lattice_angstrom": [[9.567, 5.524, 0.0], [-9.567, 5.524, 0.0], [0.0, 0.0, 46.477]], "sites_fractional": [["Ga", 0.0005, 0.4965, 0.6054], ["Ga", 0.1657, 0.8326, 0.6042], ["Ga", 0.0003, 0.0005, 0.6046], ["Ga", 0.1702, 0.3294, 0.6037], ["Ga", 0.333, 0.6656, 0.6028], ["Ga", 0.331, 0.158, 0.6016], ["Ga", 0.5001, 0.4994, 0.6027], ["Ga", 0.6638, 0.8271, 0.6056], ["Ga", 0.5025, 0.9957, 0.6014], ["Ga", 0.665, 0.3279, 0.6025], ["Ga", 0.8287, 0.6647, 0.6065], ["Ga", 0.8331, 0.1635, 0.6023], ["N", 0.1637, 0.6642, 0.5908], ["N", 0.3338, 0.9925, 0.5889], ["N", 0.1667, 0.1622, 0.5889], ["N", 0.3331, 0.4989, 0.59], ["N", 0.5015, 0.8288, 0.589], ["N", 0.4984, 0.3301, 0.5897], ["N", 0.6674, 0.6651, 0.5899], ["N", 0.8304, 0.9945, 0.5908], ["N", 0.6675, 0.1644, 0.5883], ["N", 0.8339, 0.4993, 0.5919], ["N", 0.9965, 0.8304, 0.5915], ["N", 0.0024, 0.3321, 0.5906], ["Ga", 0.1661, 0.6665, 0.5484], ["Ga", 0.3332, 0.9986, 0.5473], ["Ga", 0.1662, 0.166, 0.5475], ["Ga", 0.3333, 0.4998, 0.5479], ["Ga", 0.5009, 0.8326, 0.5476], ["Ga", 0.4998, 0.3331, 0.5477], ["Ga", 0.6675, 0.6673, 0.5482], ["Ga", 0.8325, 0.9984, 0.5484], ["Ga", 0.6668, 0.1664, 0.5471], ["Ga", 0.834, 0.501, 0.5488], ["Ga", 0.9989, 0.8328, 0.5488], ["Ga", 0.0007, 0.3337, 0.5482], ["N", 0.0, 0.5, 0.534], ["N", 0.1667, 0.8333, 0.534], ["N", 0.0, 0.0, 0.534], ["N", 0.1667, 0.3333, 0.534], ["N", 0.3333, 0.6667, 0.534], ["N", 0.3333, 0.1667, 0.534], ["N", 0.5, 0.5, 0.534], ["N", 0.6667, 0.8333, 0.534], ["N", 0.5, 0.0, 0.534], ["N", 0.6667, 0.3333, 0.534], ["N", 0.8333, 0.6667, 0.534], ["N", 0.8333, 0.1667, 0.534], ["Ga", 0.0, 0.5, 0.4919], ["Ga", 0.1667, 0.8333, 0.4919], ["Ga", 0.0, 0.0, 0.4919], ["Ga", 0.1667, 0.3333, 0.4919], ["Ga", 0.3333, 0.6667, 0.4919], ["Ga", 0.3333, 0.1667, 0.4919], ["Ga", 0.5, 0.5, 0.4919], ["Ga", 0.6667, 0.8333, 0.4919], ["Ga", 0.5, 0.0, 0.4919], ["Ga", 0.6667, 0.3333, 0.4919], ["Ga", 0.8333, 0.6667, 0.4919], ["Ga", 0.8333, 0.1667, 0.4919], ["N", 0.1667, 0.6667, 0.4782], ["N", 0.3333, 1.0, 0.4782], ["N", 0.1667, 0.1667, 0.4782], ["N", 0.3333, 0.5, 0.4782], ["N", 0.5, 0.8333, 0.4782], ["N", 0.5, 0.3333, 0.4782], ["N", 0.6667, 0.6667, 0.4782], ["N", 0.8333, 1.0, 0.4782], ["N", 0.6667, 0.1667, 0.4782], ["N", 0.8333, 0.5, 0.4782], ["N", 0.0, 0.8333, 0.4782], ["N", 1.0, 0.3333, 0.4782], ["Ga", 0.1667, 0.6667, 0.436], ["Ga", 0.3333, 1.0, 0.436], ["Ga", 0.1667, 0.1667, 0.436], ["Ga", 0.3333, 0.5, 0.436], ["Ga", 0.5, 0.8333, 0.436], ["Ga", 0.5, 0.3333, 0.436], ["Ga", 0.6667, 0.6667, 0.436], ["Ga", 0.8333, 1.0, 0.436], ["Ga", 0.6667, 0.1667, 0.436], ["Ga", 0.8333, 0.5, 0.436], ["Ga", 0.0, 0.8333, 0.436], ["Ga", 1.0, 0.3333, 0.436], ["N", 0.0, 0.5, 0.4223], ["N", 0.1667, 0.8333, 0.4223], ["N", 0.0, 0.0, 0.4223], ["N", 0.1667, 0.3333, 0.4223], ["N", 0.3333, 0.6667, 0.4223], ["N", 0.3333, 0.1667, 0.4223], ["N", 0.5, 0.5, 0.4223], ["N", 0.6667, 0.8333, 0.4223], ["N", 0.5, 0.0, 0.4223], ["N", 0.6667, 0.3333, 0.4223], ["N", 0.8333, 0.6667, 0.4223], ["N", 0.8333, 0.1667, 0.4223], ["Ga", 0.0, 0.5, 0.3802], ["Ga", 0.1667, 0.8333, 0.3802], ["Ga", 0.0, 0.0, 0.3802], ["Ga", 0.1667, 0.3333, 0.3802], ["Ga", 0.3333, 0.6667, 0.3802], ["Ga", 0.3333, 0.1667, 0.3802], ["Ga", 0.5, 0.5, 0.3802], ["Ga", 0.6667, 0.8333, 0.3802], ["Ga", 0.5, 0.0, 0.3802], ["Ga", 0.6667, 0.3333, 0.3802], ["Ga", 0.8333, 0.6667, 0.3802], ["Ga", 0.8333, 0.1667, 0.3802], ["N", 0.1667, 0.6667, 0.3664], ["N", 0.3333, 1.0, 0.3664], ["N", 0.1667, 0.1667, 0.3664], ["N", 0.3333, 0.5, 0.3664], ["N", 0.5, 0.8333, 0.3664], ["N", 0.5, 0.3333, 0.3664], ["N", 0.6667, 0.6667, 0.3664], ["N", 0.8333, 1.0, 0.3664], ["N", 0.6667, 0.1667, 0.3664], ["N", 0.8333, 0.5, 0.3664], ["N", 0.0, 0.8333, 0.3664], ["N", 1.0, 0.3333, 0.3664], ["H", 0.3333, 1.0, 0.3444], ["H", 0.1667, 0.1667, 0.3444], ["H", 0.3333, 0.5, 0.3444], ["H", 0.5, 0.8333, 0.3444], ["H", 0.6667, 0.6667, 0.3444], ["H", 0.6667, 0.1667, 0.3444], ["H", 0.8333, 0.5, 0.3444], ["H", 0.0, 0.8333, 0.3444], ["H", 1.0, 0.3333, 0.3444], ["Ga", 0.0001, 0.5043, 0.0003], ["Ga", 0.1669, 0.8357, 0.9998], ["Ga", 0.9991, 0.0003, 0.9989], ["Ga", 0.1685, 0.3412, 0.0008], ["Ga", 0.3337, 0.67, 0.0032], ["Ga", 0.3304, 0.1663, 0.9991], ["Ga", 0.4979, 0.5022, 0.9987], ["Ga", 0.6695, 0.8365, 0.9998], ["Ga", 0.5038, 0.0046, 0.0007], ["Ga", 0.6688, 0.3364, 0.999], ["Ga", 0.8355, 0.6692, 0.9982], ["Ga", 0.8358, 0.1704, 0.002], ["N", 0.1654, 0.6697, 0.0141], ["N", 0.3348, 0.0022, 0.0136], ["N", 0.1645, 0.17, 0.0128], ["N", 0.3357, 0.5031, 0.0151], ["N", 0.5046, 0.8375, 0.0143], ["N", 0.4992, 0.3346, 0.0119], ["N", 0.6679, 0.6675, 0.0124], ["N", 0.835, 0.0023, 0.0138], ["N", 0.6699, 0.1726, 0.0143], ["N", 0.8331, 0.5038, 0.0134], ["N", 0.9987, 0.8341, 0.0137], ["N", 0.0017, 0.3395, 0.0148], ["Ga", 0.1658, 0.6671, 0.0561], ["Ga", 0.3334, 0.0002, 0.0556], ["Ga", 0.166, 0.1668, 0.0552], ["Ga", 0.3339, 0.4999, 0.0564], ["Ga", 0.5015, 0.8345, 0.0561], ["Ga", 0.4998, 0.3335, 0.0549], ["Ga", 0.667, 0.6665, 0.055], ["Ga", 0.8339, 0.0001, 0.0558], ["Ga", 0.6671, 0.1679, 0.056], ["Ga", 0.8331, 0.5007, 0.0554], ["Ga", 0.9993, 0.833, 0.0554], ["Ga", 0.0006, 0.3346, 0.0562], ["N", 0.0, 0.5, 0.0697], ["N", 0.1667, 0.8333, 0.0697], ["N", 0.0, 0.0, 0.0697], ["N", 0.1667, 0.3333, 0.0697], ["N", 0.3333, 0.6667, 0.0697], ["N", 0.3333, 0.1667, 0.0697], ["N", 0.5, 0.5, 0.0697], ["N", 0.6667, 0.8333, 0.0697], ["N", 0.5, 0.0, 0.0697], ["N", 0.6667, 0.3333, 0.0697], ["N", 0.8333, 0.6667, 0.0697], ["N", 0.8333, 0.1667, 0.0697], ["Ga", 0.0, 0.5, 0.1118], ["Ga", 0.1667, 0.8333, 0.1118], ["Ga", 0.0, 0.0, 0.1118], ["Ga", 0.1667, 0.3333, 0.1118], ["Ga", 0.3333, 0.6667, 0.1118], ["Ga", 0.3333, 0.1667, 0.1118], ["Ga", 0.5, 0.5, 0.1118], ["Ga", 0.6667, 0.8333, 0.1118], ["Ga", 0.5, 0.0, 0.1118], ["Ga", 0.6667, 0.3333, 0.1118], ["Ga", 0.8333, 0.6667, 0.1118], ["Ga", 0.8333, 0.1667, 0.1118], ["N", 0.1667, 0.6667, 0.1255], ["N", 0.3333, 1.0, 0.1255], ["N", 0.1667, 0.1667, 0.1255], ["N", 0.3333, 0.5, 0.1255], ["N", 0.5, 0.8333, 0.1255], ["N", 0.5, 0.3333, 0.1255], ["N", 0.6667, 0.6667, 0.1255], ["N", 0.8333, 1.0, 0.1255], ["N", 0.6667, 0.1667, 0.1255], ["N", 0.8333, 0.5, 0.1255], ["N", 0.0, 0.8333, 0.1255], ["N", 1.0, 0.3333, 0.1255], ["Ga", 0.1667, 0.6667, 0.1676], ["Ga", 0.3333, 1.0, 0.1676], ["Ga", 0.1667, 0.1667, 0.1676], ["Ga", 0.3333, 0.5, 0.1676], ["Ga", 0.5, 0.8333, 0.1676], ["Ga", 0.5, 0.3333, 0.1676], ["Ga", 0.6667, 0.6667, 0.1676], ["Ga", 0.8333, 1.0, 0.1676], ["Ga", 0.6667, 0.1667, 0.1676], ["Ga", 0.8333, 0.5, 0.1676], ["Ga", 0.0, 0.8333, 0.1676], ["Ga", 1.0, 0.3333, 0.1676], ["N", 0.0, 0.5, 0.1814], ["N", 0.1667, 0.8333, 0.1814], ["N", 0.0, 0.0, 0.1814], ["N", 0.1667, 0.3333, 0.1814], ["N", 0.3333, 0.6667, 0.1814], ["N", 0.3333, 0.1667, 0.1814], ["N", 0.5, 0.5, 0.1814], ["N", 0.6667, 0.8333, 0.1814], ["N", 0.5, 0.0, 0.1814], ["N", 0.6667, 0.3333, 0.1814], ["N", 0.8333, 0.6667, 0.1814], ["N", 0.8333, 0.1667, 0.1814], ["Ga", 0.0, 0.5, 0.2235], ["Ga", 0.1667, 0.8333, 0.2235], ["Ga", 0.0, 0.0, 0.2235], ["Ga", 0.1667, 0.3333, 0.2235], ["Ga", 0.3333, 0.6667, 0.2235], ["Ga", 0.3333, 0.1667, 0.2235], ["Ga", 0.5, 0.5, 0.2235], ["Ga", 0.6667, 0.8333, 0.2235], ["Ga", 0.5, 0.0, 0.2235], ["Ga", 0.6667, 0.3333, 0.2235], ["Ga", 0.8333, 0.6667, 0.2235], ["Ga", 0.8333, 0.1667, 0.2235], ["N", 0.1667, 0.6667, 0.2373], ["N", 0.3333, 1.0, 0.2373], ["N", 0.1667, 0.1667, 0.2373], ["N", 0.3333, 0.5, 0.2373], ["N", 0.5, 0.8333, 0.2373], ["N", 0.5, 0.3333, 0.2373], ["N", 0.6667, 0.6667, 0.2373], ["N", 0.8333, 1.0, 0.2373], ["N", 0.6667, 0.1667, 0.2373], ["N", 0.8333, 0.5, 0.2373], ["N", 0.0, 0.8333, 0.2373], ["N", 1.0, 0.3333, 0.2373], ["H", 0.3333, 1.0, 0.2592], ["H", 0.1667, 0.1667, 0.2592], ["H", 0.3333, 0.5, 0.2592], ["H", 0.5, 0.8333, 0.2592], ["H", 0.6667, 0.6667, 0.2592], ["H", 0.6667, 0.1667, 0.2592], ["H", 0.8333, 0.5, 0.2592], ["H", 0.0, 0.8333, 0.2592], ["H", 1.0, 0.3333, 0.2592], ["O", 0.8331, 0.6586, 0.9568], ["O", 0.2986, 0.9603, 0.9124], ["O", 0.7854, 0.6989, 0.7024], ["Zn", 0.7606, 0.9687, 0.7109], ["Ta", 0.82, 0.8369, 0.9322], ["Zn", 0.6948, 0.0118, 0.8811], ["O", 0.4162, 0.3179, 0.7452], ["O", 0.482, 0.1548, 0.6862], ["Ta", 0.2893, 0.6274, 0.736], ["O", 0.1627, 0.8567, 0.6437], ["O", 0.1464, 0.2648, 0.8622], ["O", 0.4, 0.4696, 0.8973], ["Ta", 0.0054, 0.9345, 0.7279], ["Ta", 0.3918, 0.9458, 0.8797], ["O", 0.6697, 0.4453, 0.9085], ["O", 0.4049, 0.8097, 0.8047], ["O", 0.5178, 0.4972, 0.6422], ["Ta", 0.7736, 0.9419, 0.783], ["O", 0.4107, 0.8136, 0.7408], ["O", 0.5121, 0.6302, 0.7994], ["O", 0.0691, 0.476, 0.8637], ["O", 0.1855, 0.4902, 0.9134], ["O", 0.5346, 0.3681, 0.7997], ["O", 0.8841, 0.537, 0.7689], ["Ta", 0.8239, 0.8137, 0.8389], ["O", 0.5635, 0.4461, 0.6921], ["O", 0.9673, 0.6207, 0.9039], ["Ta", 0.1749, 0.99, 0.9367], ["Ta", 0.0942, 0.1767, 0.6709], ["Ta", 0.797, 0.5755, 0.737], ["O", 0.6358, 0.793, 0.6454], ["O", 0.8205, 0.1703, 0.6418], ["O", 0.0649, 0.6735, 0.8184], ["O", 0.6873, 0.3472, 0.9591], ["O", 0.171, 0.3906, 0.9622], ["O", 0.013, 0.2243, 0.9118], ["Ta", 0.4522, 0.4588, 0.777], ["Ta", 0.2723, 0.9915, 0.6721], ["Ta", 0.0006, 0.4518, 0.6842], ["O", 0.3528, 0.8793, 0.6832], ["O", 0.2329, 0.8619, 0.7711], ["O", 0.9986, 0.903, 0.9096], ["Ta", 0.3576, 0.5621, 0.9382], ["O", 0.5371, 0.3753, 0.8572], ["Ta", 0.4786, 0.8203, 0.6673], ["O", 0.9262, 0.1044, 0.7889], ["O", 0.8507, 0.3477, 0.9176], ["O", 0.9497, 0.0309, 0.699], ["O", 0.4662, 0.7211, 0.9162], ["O", 0.6973, 0.3722, 0.7321], ["O", 0.639, 0.9967, 0.6889], ["O", 0.4118, 0.0891, 0.8564], ["O", 0.6895, 0.8845, 0.8236], ["Zn", 0.4838, 0.313, 0.658], ["O", 0.1288, 0.0661, 0.7489], ["O", 0.5097, 0.8722, 0.8619], ["O", 0.4781, 0.0975, 0.7431], ["Ta", 0.8314, 0.5058, 0.9327], ["O", 0.4691, 0.5114, 0.9597], ["O", 0.8732, 0.1951, 0.963], ["O", 0.6456, 0.2919, 0.6417], ["O", 0.3439, 0.132, 0.6404], ["O", 0.5186, 0.6972, 0.6913], ["Zn", 0.0917, 0.2718, 0.7975], ["O", 0.0466, 0.3059, 0.6891], ["Ta", 0.5821, 0.5185, 0.8843], ["O", 0.9882, 0.3539, 0.8109], ["Zn", 0.6263, 0.1791, 0.936], ["Ta", 0.884, 0.3265, 0.8428], ["O", 0.6918, 0.8429, 0.9597], ["O", 0.1968, 0.1361, 0.9051], ["O", 0.3444, 0.5768, 0.8483], ["O", 0.1543, 0.8455, 0.9608], ["O", 0.9498, 0.9903, 0.853], ["O", 0.2227, 0.7772, 0.8686], ["Ta", 0.2208, 0.4454, 0.8747], ["Zn", 0.5265, 0.875, 0.9406], ["O", 0.0082, 0.4977, 0.646], ["O", 0.8079, 0.2962, 0.6903], ["O", 0.1887, 0.3132, 0.6421], ["O", 0.9817, 0.4983, 0.9599], ["O", 0.1032, 0.8889, 0.6966], ["Ta", 0.0653, 0.687, 0.7795], ["O", 0.853, 0.8199, 0.7998], ["O", 0.7058, 0.6862, 0.9089], ["O", 0.2371, 0.1525, 0.6872], ["O", 0.2942, 0.1385, 0.9603], ["O", 0.0098, 0.0319, 0.6435], ["O", 0.9705, 0.7643, 0.7489], ["O", 0.5369, 0.0203, 0.9621], ["O", 0.534, 0.9888, 0.6407], ["Ta", 0.5256, 0.2392, 0.8273], ["O", 0.9331, 0.5665, 0.7021], ["O", 0.2803, 0.3572, 0.7938], ["O", 0.9299, 0.7426, 0.8552], ["O", 0.6516, 0.5737, 0.7554], ["O", 0.8486, 0.1704, 0.8636], ["Ta", 0.0264, 0.0895, 0.8894], ["O", 0.8131, 0.9032, 0.7445], ["Zn", 0.9569, 0.7208, 0.6752], ["Ta", 0.6341, 0.6269, 0.6731], ["Ta", 0.4866, 0.7421, 0.8284], ["O", 0.3744, 0.5296, 0.7462], ["O", 0.1862, 0.576, 0.7014], ["Ta", 0.5132, 0.2611, 0.7228], ["O", 0.8063, 0.6664, 0.647], ["O", 0.4451, 0.085, 0.8006], ["O", 0.3415, 0.6831, 0.9641], ["O", 0.9897, 0.9699, 0.9592], ["O", 0.8523, 0.4771, 0.8535], ["O", 0.6427, 0.6672, 0.8546], ["O", 0.3493, 0.6944, 0.6418], ["Ta", 0.9958, 0.3379, 0.9396], ["Ta", 0.4349, 0.9577, 0.7722], ["O", 0.1545, 0.5889, 0.7644], ["Ta", 0.0232, 0.6424, 0.864], ["Ta", 0.6813, 0.1646, 0.6647], ["O", 0.8168, 0.9695, 0.9057], ["O", 0.566, 0.0444, 0.9043], ["O", 0.6928, 0.2447, 0.8276], ["O", 0.6296, 0.9814, 0.7739]]}, "definitions": "The barrier for holes is the channel's valence edge less the insulator's, and that for electrons is the insulator's conduction edge less the channel's. By our own rule, the glass's valence edge passes over one filled level for every 20 anions, which in oxides usually puts it 0.2 to 0.7 eV under the highest, and with nitrogen can put it further. Its conduction edge passes over up to as many empty levels that are spread over fewer than ten atoms.", "run_times": ["r²SCAN and HSE06 on the channel's crystal (4 atoms): 11 s on 16 vCPUs (Intel Xeon).", "melt, quench and vibrations of the glass with PET-MAD, 6 runs (96 atoms): 1,755 to 1,874 s each on 4 vCPUs (AMD EPYC).", "r²SCAN relaxation of the glass in the DFT code, 6 runs (96 atoms): 202 to 1,377 s each on 16 vCPUs (Intel Xeon).", "levels of the glass in the DFT code, once with HSE06 and twice with dielectric-dependent PBE0, 6 runs (96 atoms): 264 to 570 s each on 16 vCPUs (Intel Xeon).", "melt and quench of the insulator on the channel with PET-MAD, 10 runs (289 atoms): 1,245 to 1,993 s each on 16 vCPUs (AMD EPYC).", "r²SCAN relaxation of the stack in the DFT code, 10 runs (379 atoms): 379 to 1,254 s each on 16 vCPUs (Intel Xeon)."]}